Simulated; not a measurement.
{"formula": "BaV10O15", "space_group": "Cmce", "property": "a calculation that gave no result", "of": {"calculation": "a core-hole calculation", "settings": {"element": "O", "functional": "hse06"}}, "method": {"name": "a core-hole calculation in HSE06, for the crystal as relaxed in r²SCAN+U (U = 1 eV on V)", "program": "dft"}, "notes": ["The remaining notes are on the crystal's structure and ground state.", "In our tests on oxides, the gap in r²SCAN with a U missed measured ones by 0.5 eV on average, and was about as often too wide as too narrow.", "r²SCAN+U can choose the wrong magnetic order, or give one to a crystal that really has none."], "caution": "The crystal's structure or ground state is in some doubt; see the notes after the results.", "structure": {"cell": {"a": 11.58, "b": 10.174, "c": 9.547}, "sites": [["Ba", "4a", 0, 0, 0], ["V", "8f", 0, 0.1773, 0.3687], ["V", "16g", 0.1248, 0.0861, 0.6416], ["V", "16g", 0.2442, 0.166, 0.1186], ["O", "4b", 0.5, 0, 0], ["O", "8d", 0.2601, 0, 0], ["O", "8e", 0.25, 0.3223, 0.25], ["O", "8f", 0, 0.1573, 0.7542], ["O", "16g", 0.123, 0.2381, 0.5032], ["O", "16g", 0.1258, 0.0866, 0.2578]], "relaxed_in": "r²SCAN+U (U = 1 eV on V)", "starting_structure": "a measured one from the Crystallography Open Database"}, "ground_state": {"method": "r²SCAN+U", "program": "dft", "energy_above_hull_meV_per_atom": 0, "magnetic_order": "antiferromagnetic", "kind_of_order_is_decided_in_this_method": false}, "notes_on_the_results": {"notes": ["The supercell needed more memory than a run is given here.", "The remaining notes are on the crystal's structure and ground state.", "The magnetic order is undecided, since the lowest states are too close to rank with confidence.", "In its magnetic order, a distortion strains the crystal by up to 0.3% and shifts atoms by up to 0.01 Å, which is averaged out in the structure that is given."]}, "run_times": {"this_calculation": ["HSE06 single point (52 atoms, 16 k-points, spin-polarised): 93 min on 16 vCPUs (AMD EPYC).", "PBEsol+U DFPT permittivity and Born charges with their ground state (52 atoms, 60 k-points, 96-point k-mesh for the field's response in a reduced basis, spin-polarised): 43 min on 32 vCPUs (Intel Xeon).", "pydefect, image-charge correction: 2 s on 4 vCPUs (AMD EPYC).", "HSE06 ΔSCF core-level binding energy from a ground state and a core-hole run, out of memory (104 atoms, 8 k-points, spin-polarised): 71 s on 32 vCPUs (AMD EPYC).", "Together these used 48 vCPU-hours."]}}